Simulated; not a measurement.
{"formula": "Cs3Pd2Cl7", "space_group": "I4/mmm", "property": "relaxed structure and formation energy", "method": {"name": "r²SCAN+rVV10", "program": "dft"}, "notes": ["A learned potential took the relaxation's first steps, and DFT finished it. No distortion of lower symmetry was looked for, except any that an order of spins or orbitals brings, so the crystal may be unstable against one.", "The hull is built from a list of measured and predicted phases of these elements, in the same method. Most of those were relaxed by a learned potential and then loosely by DFT, which in a few left the potential's cell as it was.", "In our tests the cohesive energies of 22 transition metals missed by 0.4 eV per atom on average, and a compound carries its elements' errors in proportion.", "A label such as Cs1 counts that element's sites, in the structure's order.", "The formation energy is relative to bcc Cs, fcc Pd (ferromagnetic in r²SCAN+rVV10, unlike the real metal; the moments lower that metal by about 10 meV per Pd atom) and Cl₂ molecules.", "Our list of phases has no other structure of this formula, so none was compared.", "Its gap is called direct or indirect in the zone of the magnetic cell, which is twice as large as the crystal's primitive cell and folds its bands.", "Without a U, the gap in r²SCAN+rVV10 of a compound with moments on an open d shell can be several times too narrow.", "r²SCAN+rVV10 can choose the wrong magnetic order, or give one to a crystal that really has none."], "structure": {"cell": {"a": 5.016, "c": 26.625}, "sites": [["Cs", "2a", 0, 0, 0], ["Cs", "4e", 0, 0, 0.1828], ["Pd", "4e", 0, 0, 0.4064], ["Cl", "2b", 0, 0, 0.5], ["Cl", "4e", 0, 0, 0.3128], ["Cl", "8g", 0, 0.5, 0.0931]], "relaxed_in": "r²SCAN+rVV10", "before_relaxation": {"source": "a calculated one from the Alexandria database", "space_group": "I4/mmm", "cell": {"a": 5.104, "c": 27.003}, "sites": [["Cs", "2a", 0, 0, 0], ["Cs", "4e", 0, 0, 0.1819], ["Pd", "4e", 0, 0, 0.4076], ["Cl", "2b", 0, 0, 0.5], ["Cl", "4e", 0, 0, 0.315], ["Cl", "8g", 0, 0.5, 0.0928]]}}, "values": {"formation_energy_eV_per_atom": -1.591, "energy_above_hull_meV_per_atom": 0, "cohesive_energy_eV_per_atom": 3.29, "band_gap_eV": 0.79, "gap_is_direct": false, "least_direct_gap_eV": 1.03, "density_g_per_cm3": 4.26, "volume_Å3_per_atom": 27.92, "magnetic_order": "antiferromagnetic", "kind_of_order_is_decided_in_this_method": true, "net_moment_μB_per_formula_unit": 0.0, "dimensions_of_bonding": 3, "is_polar": false, "nearest_neighbours_Å": {"Pd–Cl": 2.49, "Cs–Cl": 3.46}, "neighbours": {"Cs1": "12 Cl (8 at 3.53 and 4 at 3.55 Å) [CsCl₁₂ cuboctahedron]", "Cs2": "9 Cl (5 at 3.46 and 4 at 3.55 Å)", "Pd": "6 Cl (2 at 2.49 and 4 at 2.51 Å) [PdCl₆ octahedron]", "Cl1": "2 Pd at 2.49 Å (180° apart) and 4 Cs at 3.55 Å", "Cl2": "1 Pd at 2.49 Å and 5 Cs (1 at 3.46 and 4 at 3.55 Å)", "Cl3": "2 Pd at 2.51 Å (179° apart) and 4 Cs (2 at 3.46 and 2 at 3.53 Å)"}, "lowest_mixture_of_other_formulas": [{"formula": "CsPdCl3", "space_group": "Pm-3m", "share_of_atoms": 0.833, "formation_energy_eV_per_atom": -1.44, "structure_is_from": "the Materials Project"}, {"formula": "CsCl", "space_group": "Pm-3m", "share_of_atoms": 0.167, "formation_energy_eV_per_atom": -2.341, "structure_is_from": "the Materials Project"}], "energy_above_that_mixture_meV_per_atom": -1}, "notes_on_the_results": {"notes": ["Through its 6 Cl, Pd shares corners with 5 Pd (Pd–Cl–Pd 179 to 180°). That count leaves out Cs."], "on_the_method": {"known_error": "On compounds with a large volume per atom in our tests, it missed measured formation enthalpies by 0.06 eV per atom and volumes by 1.7% on average. Its competing phases and elements may have used any of our builds. Put on one zero, their energies agreed within 0.13 meV per atom in nine of ten, but about one magnetic run in fifty ended in another state."}}, "run_times": {"relaxation_and_ground_state": ["The learned potential PET-MAD, first guess at the structure, which DFT may not use (12 atoms): 14 s on 4 vCPUs (AMD EPYC).", "r²SCAN+rVV10 single point, 8 runs (12 atoms): from 13 s (64 k-points, light settings) to 40 s (64 k-points, spin-polarised, light settings) on 4 vCPUs (Intel Xeon), summing to 2.6 min.", "r²SCAN+rVV10 single point, 8 runs: from 7 s (12 atoms, 288 k-points) to 27 s (24 atoms, 72 k-points, spin-polarised) on 16 vCPUs (Intel Xeon), summing to 2.3 min.", "r²SCAN+rVV10 relaxation, 8 runs: from 13 s (12 atoms, 128 k-points, spin-polarised, 5 steps) to 34 s (24 atoms, 32 k-points, spin-polarised, 5 steps) on 16 vCPUs (Intel Xeon), summing to 2.8 min.", "r²SCAN+rVV10 single point with band energies, 4 runs (24 atoms, 72 k-points, spin-polarised): from 22 s (bands at 21 k-points) to 62 s (bands at 43 k-points) on 16 vCPUs, summing to 2.8 min.", "Together these used 2.3 vCPU-hours."]}}